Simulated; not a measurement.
{"formula": "C10H11CoNO8", "space_group": "P2_1", "property": "Bader charges", "method": {"name": "r²SCAN+rVV10, with Bader's analysis of the density", "program": "our DFT code", "known_error": "In our tests on over 100 crystals, our DFT code's and VASP's mean charges of an element differed by 0.01 e in the median, and by about 0.3 e at most, in perchlorates, where our DFT code's match a calculation with all the electrons."}, "notes": ["Sites are numbered by element in the order of the structure's list, and are given only where an element's atoms differ by 0.05 e or more.", "A Bader charge is not an oxidation state: in a salt it's usually smaller, and in an alloy it also counts how the atoms share the space.", "Our own script averages the atoms' charges, and gives any maximum of the density on a bond between two like atoms of a non-metal or metalloid to those atoms.", "The remaining notes are on the crystal's structure and ground state.", "Without a U, the gap in r²SCAN+rVV10 of a compound with moments on an open d shell can be several times too narrow.", "r²SCAN+rVV10 can choose the wrong magnetic order, or give one to a crystal that really has none."], "caution": "The crystal's structure or ground state is in some doubt; see the notes after the results.", "values": {"mean_charges_e": {"N": -1.2, "H": 0.37, "Co": 1.43, "C": 0.57, "O": -1.26}, "charges_of_unlike_sites_e": {"H1": 0.46, "H2": 0.1, "H3": 0.09, "H4": 0.63, "H5": 0.63, "H6": 0.66, "H7": 0.09, "H8": 0.63, "H9": 0.08, "H10": 0.1, "H11": 0.65, "C1": 1.65, "C2": 1.7, "C3": -0.02, "C4": 0.31, "C5": 0.0, "C6": 0.38, "C7": 0.0, "C8": -0.02, "C9": 0.01, "C10": 1.72}, "mean_basin_volumes_Å3": {"N": 10.6, "H": 3.7, "Co": 9.3, "C": 8.1, "O": 15.5}}, "structure": {"cell": {"a": 4.899, "b": 10.071, "c": 10.886, "beta": 94.09}, "sites": [["N", "2a", 0.2029, -0.0002, 0.2796], ["H", "2a", 0.0038, -0.015, 0.2475], ["H", "2a", 0.0181, 0.0967, 0.0627], ["H", "2a", 0.0552, 0.9553, 0.4499], ["H", "2a", 0.0896, 0.2478, 0.6315], ["H", "2a", 0.0389, 0.6213, 0.3134], ["H", "2a", 0.1784, 0.3662, 0.3872], ["H", "2a", 0.2372, 0.1061, 0.4498], ["H", "2a", 0.3377, 0.0745, 0.805], ["H", "2a", 0.354, 0.6463, 0.6427], ["H", "2a", 0.389, 0.9069, 0.9541], ["H", "2a", 0.4799, 0.5608, 0.3049], ["Co", "2a", 0.3622, 0.8037, 0.2347], ["C", "2a", 0.1149, 0.8603, 0.738], ["C", "2a", 0.1668, 0.304, 0.9238], ["C", "2a", 0.2006, 0.1461, 0.1024], ["C", "2a", 0.2325, 0.0044, 0.4147], ["C", "2a", 0.3068, 0.2537, 0.041], ["C", "2a", 0.3213, 0.1061, 0.2165], ["C", "2a", 0.346, 0.7815, 0.794], ["C", "2a", 0.4486, 0.6727, 0.7324], ["C", "2a", 0.4671, 0.822, 0.9071], ["C", "2a", 0.5161, 0.4293, 0.5339], ["O", "2a", 0.0113, 0.3083, 0.3608], ["O", "2a", 0.0478, 0.9683, 0.7805], ["O", "2a", 0.0827, 0.7756, 0.0957], ["O", "2a", 0.0842, 0.7056, 0.3541], ["O", "2a", 0.3007, 0.3742, 0.852], ["O", "2a", 0.4262, 0.4521, 0.4249], ["O", "2a", 0.4103, 0.3461, 0.6029], ["O", "2a", 0.5069, 0.6149, 0.2318]], "relaxed_in": "r²SCAN+rVV10", "starting_structure": "a measured one from the Crystallography Open Database"}, "ground_state": {"method": "r²SCAN+rVV10", "program": "our DFT code", "energy_above_hull_meV_per_atom": 137, "magnetic_order": "antiferromagnetic", "kind_of_order_is_decided_in_this_method": false}, "notes_on_the_results": {"notes": ["The remaining notes are on the crystal's structure and ground state.", "The magnetic order is undecided, since the lowest states are too close to rank with confidence."]}, "run_times": {"this_property": ["Our DFT code, r²SCAN+rVV10 single point with Bader charges (62 atoms, 72 k-points, spin-polarised): 4.0 min on 16 vCPUs (AMD EPYC)."]}}